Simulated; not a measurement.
{"formula": "RbTlCa2F6", "space_group": "Fm-3m", "property": "band gap", "method": {"name": "HSE06, without phonons or spin–orbit coupling, but for the values that name the coupling", "program": "dft", "known_error": "In our tests on ten halides of Tl or Pb, HSE06 without spin–orbit coupling missed the measured gap by 0.3 eV on average, either way."}, "notes": ["The change that spin–orbit coupling makes to the gap is from HSE06 made self-consistent with it.", "In our tests on five halides of Tl or Pb, HSE06's gap with the coupling was 0.4 to 1.0 eV narrower than the measured one."], "structure": {"cell": {"a": 8.892}, "sites": [["Rb", "4a", 0, 0, 0], ["Tl", "4b", 0.5, 0.5, 0.5], ["Ca", "8c", 0.25, 0.25, 0.25], ["F", "24d", 0, 0.25, 0.25]], "relaxed_in": "r²SCAN", "starting_structure": "a calculated one, made by putting other elements into a structure from the Materials Project or the Crystallography Open Database and relaxing it with the learned potential PET-OMat"}, "values": {"band_gap_eV": 6.69, "gap_type": "indirect", "valence_top_at": "X", "conduction_bottom_at": "L", "least_direct_gap_eV": 6.79, "least_direct_gap_at": "X", "band_gap_with_spin_orbit_eV": 6.25, "gap_type_with_spin_orbit": "direct, or nearly so", "least_direct_gap_with_spin_orbit_eV": 6.25}, "ground_state": {"method": "r²SCAN", "program": "dft", "energy_above_hull_meV_per_atom": 21, "band_gap_eV": 5.88, "band_gap_with_spin_orbit_eV": 5.39, "magnetic_order": "none"}, "run_times": {"this_property": ["HSE06 single point with band energies, 3 runs (10 atoms, 3×3×3 k-mesh): from 10 s (bands at 3 k-points) to 12 s (bands at 2 k-points) on 16 vCPUs (AMD EPYC), summing to 34 s.", "HSE06+SOC single point with band energies (10 atoms, 3×3×3 k-mesh, bands at 2 k-points): 38 s on 16 vCPUs (AMD EPYC 9R45).", "Together these used 19 vCPU-minutes."]}}